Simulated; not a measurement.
{"formula": "NaI", "space_group": "Fm-3m", "property": "relaxed structure and ground state", "method": {"name": "rev-vdW-DF2", "program": "VASP 6.6.1", "in_general": "The crystal is relaxed with density functional theory in VASP, a plane-wave PAW code, using rev-vdW-DF2, a nonlocal van der Waals functional, with spin. DFT starts from a learned potential's guess (PET-MAD or PET-OMat) where that lies near the starting structure, and from the starting structure too where the guess goes far. A few collinear magnetic orders are tried wherever a moment survives, and the relaxation keeps the starting symmetry unless such an order lowers it. All this is at 0 K, for perfectly ordered crystals, without zero-point energy, spin–orbit coupling or a Hubbard U. VASP gives the energies, forces and stresses, and our own optimiser moves the atoms and the cell, with the stress corrected for the finite cutoff.", "caveats": ["Spin–orbit coupling, which is left out, may narrow this gap. In our tests on 207 iodides, pooled over methods from PBE and r²SCAN to hybrids and G₀W₀, it took 0.2 eV off the gap in the median, and up to 0.5."]}, "values": {"volume_Å3_per_atom": 33.41, "density_g_per_cm3": 3.72, "formation_energy_eV_per_atom": -1.304, "band_gap_eV": 3.6, "least_direct_gap_eV": 3.6, "magnetic_order": "none"}, "structure": {"cell": {"a": 6.442}, "sites": [["Na", "4a", 0, 0, 0], ["I", "4b", 0.5, 0.5, 0.5]], "relaxed_in": "rev-vdW-DF2", "starting_structure": "a measured one from the Crystallography Open Database", "before_relaxation": {"space_group": "Fm-3m", "cell": {"a": 6.473}, "sites": [["Na", "4a", 0, 0, 0], ["I", "4b", 0.5, 0.5, 0.5]]}}, "measured": ["Measured at an unlisted temperature: a = 6.473 Å (Wyckoff, Crystal Structures, volume 1, 1963; COD 9008681). The relaxed volume is 1.4% smaller."], "notes_on_the_results": {"notes": ["Relaxed NaI: space group Fm-3m, 2 atoms in the primitive cell, 33.41 Å³ per atom, 3.72 g/cm³", "Neighbours: Na has 6 I at 3.22 Å [NaI₆ octahedron]. I has 6 Na at 3.22 Å.", "Formation energy: −1.304 eV per atom, from bcc Na (space group Im-3m) and solid I₂ (space group Cmce).", "Magnetism: no moments survive from a start with parallel spins.", "Band gap (rev-vdW-DF2): 3.60 eV, direct, at Γ. Spin–orbit coupling, which is left out, may narrow this gap. In our tests on 207 iodides, pooled over methods from PBE and r²SCAN to hybrids and G₀W₀, it took 0.2 eV off the gap in the median, and up to 0.5."]}, "run_times": {"this_calculation": ["VASP, rev-vdW-DF2 single point, 2 runs (2 atoms): 8 s (4×4×4 k-mesh, spin-polarised, light settings) and 9 s (7×7×7 k-mesh) on 16 vCPUs (AMD EPYC).", "The learned potential PET-OMat, finite-difference Hessian to precondition DFT's relaxation (2 atoms): 10 s on 4 vCPUs (AMD EPYC).", "VASP, rev-vdW-DF2 relaxation (2 atoms, 4×4×4 k-mesh, 3 steps): 18 s on 16 vCPUs (AMD EPYC).", "VASP, rev-vdW-DF2 single point with band energies (2 atoms, 5×5×5 k-mesh, bands at 49 k-points): 17 s on 16 vCPUs (AMD EPYC).", "Together these used 15 vCPU-minutes."]}}